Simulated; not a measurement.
{"formula": "C7H7ClO2S", "space_group": "P2_1/c", "property": "orbital make-up of the electronic states", "method": {"name": "r²SCAN+rVV10, with Löwdin's projections of the states", "program": "our DFT code", "known_error": "In our tests on 61 crystals, our DFT code and VASP agreed within 0.05 eV on a centre and 1 point on a share nine times in ten, but another choice of orbitals often changes a share by 10 to 60% of itself, and typically moves a centre by 0.1 eV, or by 0.3 for an early metal's d and 0.7 for a metal's p."}, "notes": ["Our DFT code projects the states on free atoms' orbitals, made orthogonal by Löwdin's method, and our own script averages over energy, so counts and shares are approximate.", "A shell's centre is the mean energy of the middle 80% of its filled states, over all its element's atoms, and its marks are the means around their 10% and 90% points. Its count includes its share of the bonds, so a formally empty shell has one too.", "What a shell has below the lowest energy that is counted, as in the 2s bands of N, O and F, is left out, so its count can be short.", "Energies are from the valence-band top, and states are counted down to −12 eV. A shell may have gaps between its marks, so its centre is a mean and needn't be a level. Weight in a distant band can pull a mark far out, and the centre too.", "The shares of the highest filled and the lowest empty state are means over any states that are degenerate with them. Those within 0.3 eV can differ, since a flatter band nearby can outweigh that state.", "The rest of the states lies in shells that aren't named, such as most elements' outer s, or in no orbital, as between the atoms.", "The remaining notes are on the crystal's structure and ground state.", "In a crystal of molecules, the gap in r²SCAN+rVV10 was typically 35 to 45% narrower than by G₀W₀ in our tests."], "structure": {"cell": {"a": 10.078, "b": 5.578, "c": 14.778, "beta": 113.92}, "sites": [["C", "4e", 0.0765, 0.1858, 0.3848], ["C", "4e", 0.0783, 0.2179, 0.632], ["C", "4e", 0.1368, 0.0229, 0.6987], ["C", "4e", 0.1533, 0.5541, 0.9113], ["C", "4e", 0.18, 0.1121, 0.1396], ["C", "4e", 0.2816, 0.0493, 0.7571], ["C", "4e", 0.2932, 0.534, 1.0016], ["H", "4e", 0.049, 0.25, 0.445], ["H", "4e", 0.1437, 0.182, 0.8691], ["H", "4e", 0.1664, 0.5502, 0.5971], ["H", "4e", 0.1724, 0.6194, 0.8477], ["H", "4e", 0.2748, 0.4982, 0.068], ["H", "4e", 0.3519, 0.5696, 0.3138], ["H", "4e", 0.3627, 0.1037, 0.4916], ["O", "4e", 0.0535, 0.6633, 0.204], ["O", "4e", 0.0634, 0.7267, 0.9332], ["S", "4e", 0.3454, 0.1865, 0.2303], ["Cl", "4e", 0.3931, 0.6884, 0.5232]], "relaxed_in": "r²SCAN+rVV10", "starting_structure": "a measured one from the Crystallography Open Database"}, "values": {"filled_shells": {"C 2p": {"electrons_per_atom": 2.6, "centre_eV": -5.47, "lower_mark_eV": -9.3, "upper_mark_eV": -0.9}, "H 1s": {"electrons_per_atom": 0.7, "centre_eV": -6.1, "lower_mark_eV": -9.9, "upper_mark_eV": -2.9}, "O 2p": {"electrons_per_atom": 4.3, "centre_eV": -4.94, "lower_mark_eV": -9.3, "upper_mark_eV": -1.1}, "S 3p": {"electrons_per_atom": 3.7, "centre_eV": -3.45, "lower_mark_eV": -6.6, "upper_mark_eV": -0.2}, "Cl 3p": {"electrons_per_atom": 5.1, "centre_eV": -3.16, "lower_mark_eV": -6.1, "upper_mark_eV": -2.1}}, "shares_within_0.3_eV_of_the_valence_band_top_percent": {"C 2p": 54, "O 2p": 24, "S 3p": 18, "H 1s": 1, "Cl 3p": 1, "the rest": 2}, "shares_within_0.3_eV_of_the_conduction_band_bottom_percent": {"C 2p": 66, "S 3p": 14, "O 2p": 3, "Cl 3p": 3, "H 1s": 2, "the rest": 12}, "shares_of_the_highest_filled_state_percent": {"C 2p": 37, "S 3p": 31, "O 2p": 29, "H 1s": 1, "the rest": 2}, "shares_of_the_lowest_empty_state_percent": {"C 2p": 69, "S 3p": 15, "O 2p": 3, "H 1s": 2, "the rest": 11}}, "ground_state": {"method": "r²SCAN+rVV10", "program": "our DFT code", "energy_above_hull_meV_per_atom": 286, "magnetic_order": "none"}, "notes_on_the_results": {"notes": ["The remaining notes are on the crystal's structure and ground state.", "Its volume ends 7% smaller than in the measured structure from which it began. The calculation leaves out thermal and zero-point expansion."]}, "run_times": {"this_property": ["Our DFT code, r²SCAN+rVV10 single point with density of states (72 atoms, 45 k-points, 240-point k-mesh for the density of states): 1.7 min on 16 vCPUs (AMD EPYC)."]}}